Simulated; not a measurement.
{"formula": "KPb(CO3)2", "space_group": "C2/c", "property": "optical response and colour of a metal", "method": {"name": "r²SCAN", "program": "dft", "known_error": "In our tests on 21 metals, its reflectance near 633 nm missed the measured one by 4 percentage points in the median, but by 19 to 28 in copper, TiN and AuAl₂, and in an earlier test by 38 in VN."}, "notes": ["The spectrum is that of independent particles, without local fields or spin–orbit coupling. The free electrons' damping isn't calculated, but taken as 0.1 eV. The transitions between bands are smeared by 0.1 eV, and their lifetimes, which would smooth peaks and dips, are left out.", "A reflectance is a flat surface's at normal incidence, and the colour is that of its mirror reflection in daylight. They and ε are means over polarisations. The film is free-standing and has that mean ε, and the sunlight is AM1.5G. The sphere is far smaller than the wavelength, and a value for a range is a mean over photon energy. The dip is the lowest clear local minimum from 390 to 750 nm, and its place is only rough.", "The lowest plasmon is taken as the first energy at which ε₁ rises through zero with an ε₂ under 2, or under 5 if that zero is sharp. The strongest peak of energy loss can lie far higher."], "structure": {"cell": {"a": 9.201, "b": 9.78, "c": 6.843, "beta": 111.04}, "sites": [["K", "4e", 0, 0.0965, 0.25], ["Pb", "4e", 0, 0.6452, 0.25], ["C", "8f", 0.2359, 0.3864, 0.2515], ["O", "8f", 0.1212, 0.323, 0.1233], ["O", "8f", 0.1265, 0.166, 0.667], ["O", "8f", 0.227, 0.4912, 0.8179]], "relaxed_in": "r²SCAN", "starting_structure": "a calculated one from the Alexandria database"}, "values": {"unscreened_plasma_energy_of_free_electrons_eV": 2.37, "least_unscreened_plasma_energy_over_polarisations_eV": 0.15, "polarisation_of_plasmon_and_onset": "in the direction in which the crystal conducts best", "lowest_plasmon_eV": 1.8, "interband_onset_eV": 0.93, "width_of_clear_window_above_plasmon_eV": 0.4, "reflectance_percent": {"450 nm": 10, "550 nm": 11, "633 nm": 4, "650 nm": 4}, "permittivity_at_633_nm": {"ε1": 2.1, "ε2": 0.25}, "dip_in_reflectance": {"wavelength_nm": 640, "reflectance_percent": 4}, "interband_ε2": {"0.5 eV": 0.0, "0.75 eV": 0.0, "1 eV": 1.6, "1.25 eV": 4.1, "1.5 eV": 0.75, "2 eV": 0.19, "3 eV": 1.6, "5 eV": 0.49}, "colour_CIELAB": {"L*": 37, "a*": -16, "b*": -3, "C*": 16}, "sunlight_absorbed_by_an_opaque_piece_percent": 73, "daylight_through_a_10_nm_film_percent": 87, "width_of_hyperbolic_range_eV": 0.64, "absorption_of_a_small_sphere_in_water_um2_per_um3": {"400 to 700 nm": 10, "700 to 1350 nm": 21}, "mean_interband_ε2_from_800_to_2500_nm": 1.5}, "ground_state": {"method": "r²SCAN", "program": "dft", "energy_above_hull_meV_per_atom": 48, "magnetic_order": "none"}, "notes_on_the_results": {"notes": ["The free electrons' plasma energy is 2.37 eV (3.0 along b, 2.8 along a and 0.1 perpendicular to the ab plane). The plasmon is given for light polarised in the direction in which the crystal conducts best. With the transitions between bands, the lowest plasmon lies at 1.80 eV, where that polarisation's ε₁ rises through zero and ε₂, with the free electrons' part, is 0.37.", "Up to 8 eV, the mean ε₂ of the transitions between bands has local peaks of 4.5 at 1.2 eV, 2.3 at 2.6 eV and 0.92 at 5.3 eV. For light polarised in the direction in which the crystal conducts best, the ε₂ of the transitions between bands first reaches 1 at 0.93 eV. It stays under 1 from the plasmon up to 2.20 eV, which is a clear window of 0.40 eV.", "At 633 nm, by axis, ε is 0.93 + 0.26i along b, 1.4 + 0.28i at 13° from a and 3.9 + 0.20i at 34° from c. Depending on the polarisation, the reflectance runs from 0 to 11%, a contrast of 10 points by the unrounded values.", "Between 0.5 and 5 eV, a small sphere of it in water absorbs with its most prominent peak at 1.49 eV, where its cross-section for each volume is 77 μm² per μm³ and ε is −3.1 + 1.0i for the polarisation that absorbs most. The sphere's plasmon needs ε₁ near −3.5 and a small ε₂.", "From 0.3 eV, the lowest energy that is looked at, to 0.94 eV the crystal is hyperbolic: ε₁ is negative for one polarisation and positive for another, and in both larger in size than ε₂. The loss matters least at 0.69 eV, where ε is −13 + 2.7i along b and 3.6 + 0.01i perpendicular to the ab plane. Its upper end is set by the negative ε₁, and just beyond it ε is −2.3 + 2.5i along b. The next widest such range is from 1.32 to 1.73 eV."]}, "run_times": {"this_property": ["r²SCAN single point with independent-particle optics (20 atoms, 245 k-points, 157 bands, k·p interpolation between the k-points): 76 s on 16 vCPUs (Intel Xeon)."]}}